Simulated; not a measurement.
{"formula": "CuTiPSe5", "space_group": "P-1", "property": "point defect", "of": {"defect": "interstitial H"}, "method": {"name": "HSE06 supercell at one k-point, with the atoms held where r²SCAN+rVV10 left them after a search in PBEsol, and corrected for its size", "program": "VASP 6.6.1, with our DFT code for the band gap and the permittivities, and pydefect 0.10.1 for the correction"}, "notes": ["Charges from +1 to −1 were calculated, in a supercell of 96 atoms whose images lie 11.4 Å apart. There, at one mean-value k-point, away from Γ, VASP relaxed eleven defect structures with PBEsol, and then, with r²SCAN+rVV10, the best at each charge that the defect held. A relaxation stops, often at its first step in the second functional, once it is predicted to gain under 4 meV more in the first or 8 meV in the second, and that gain is counted. One that runs out of steps may have up to 50 meV left. The size correction (after Kumagai and Oba) uses a static permittivity of 6.7 to 19.0 by axis, from our DFT code's perturbation theory with r²SCAN. That functional gives this crystal a direct gap of only 0.40 eV, so the permittivity is a rough one, from a coarse k-mesh that avoids the points of high symmetry.", "Only its likeliest places were calculated, so a lower one may have been missed. Only the nearest neighbours are listed, so longer bonds may be left out.", "The remaining notes are on the crystal's structure and ground state.", "r²SCAN+rVV10 puts Cu's and Ag's filled d levels too high, so such a compound's gap is typically 0.6 to 1.1 eV too narrow, and can close."], "structure": {"cell": {"a": 7.29, "b": 7.202, "c": 15.276, "alpha": 78.32, "beta": 89.96, "gamma": 76.75}, "sites": [["Cu", "2i", 0.0355, 0.3471, 0.3714], ["Cu", "2i", 0.447, 0.732, 0.8628], ["Ti", "2i", 0.2256, 0.4997, 0.4998], ["Ti", "2i", 0.2727, 0.5028, 0.9999], ["P", "2i", 0.0649, 0.2148, 0.1554], ["P", "2i", 0.4636, 0.6578, 0.6478], ["Se", "2i", 0.0088, 0.4596, 0.8848], ["Se", "2i", 0.0616, 0.2289, 0.529], ["Se", "2i", 0.0925, 0.0806, 0.2943], ["Se", "2i", 0.1534, 0.8667, 0.9257], ["Se", "2i", 0.2516, 0.5549, 0.3283], ["Se", "2i", 0.275, 0.4438, 0.6717], ["Se", "2i", 0.3191, 0.1395, 0.0716], ["Se", "2i", 0.4122, 0.8996, 0.7113], ["Se", "2i", 0.4393, 0.7597, 0.4997], ["Se", "2i", 0.4754, 0.612, 0.1003]], "relaxed_in": "r²SCAN+rVV10", "starting_structure": "a guess, made by putting other elements into another crystal's structure, and relaxing or resizing it with learned potentials"}, "values": {"host_band_gap_eV": 0.93, "stable_charges": [1, 0], "transition_levels": [{"charges": "+1/0", "above_valence_band_eV": 0.43, "below_conduction_band_eV": 0.5}]}, "ground_state": {"method": "r²SCAN+rVV10", "program": "our DFT code", "energy_above_hull_meV_per_atom": 0, "magnetic_order": "none"}, "notes_on_the_results": {"notes": ["VASP then ran HSE06 on three of the defect's structures and on the perfect cell, with the atoms held. Those are the states that were stable in r²SCAN or might become so, and the hybrid hasn't tested any other charge. The valence-band top is the perfect cell's highest level, moved by r²SCAN's step from its k-point to the true top, and the gap of 0.9 eV is HSE06's by our DFT code.", "As the Fermi level rises through the gap, the defect's charge goes from +1 to 0. (+1/0) lies 0.43 eV above the valence-band top and 0.50 eV below the conduction-band bottom. No negative state was found to be stable in the gap (though the crossing (0/−1) lies only 0.40 eV inside the conduction band).", "Counting from the valence-band top, the study from r²SCAN+rVV10's energies, in the same gap, has (+1/0) at 0.72 eV; (0/−1) at 0.83 eV. That study's energy at a charge of 0 isn't plain r²SCAN's, whose self-interaction tends to spread a carrier. The trapped electron's energy is taken from its orbital, as calculated in the same structure without that carrier.", "At a charge of +1, it has 2 Se at 1.62 to 1.97 Å. At a charge of 0, with one unpaired electron and 80% of the atoms' spin on two Ti, it has 1 Se at 1.61 Å."], "on_the_method": {"known_error": "This sort of defect wasn't checked systematically, but donors' levels deeper than 0.1 eV were 0.3 eV from measured ones on average, and anion vacancies' 0.5 eV."}}, "run_times": {"this_property": ["Our DFT code, r²SCAN single point, 2 runs (32 atoms): 12 s (16 k-points) and 31 s (60 k-points) on 16 vCPUs (AMD EPYC).", "Our DFT code, r²SCAN single point with band energies, 3 runs (32 atoms): from 21 s (24 k-points, bands at 4 k-points) to 87 s (36 k-points, bands at 134 k-points) on 16 vCPUs, summing to 2.4 min.", "Our DFT code, HSE06 single point with band energies (32 atoms, 12 k-points, bands at 2 k-points): 5.8 min on 32 vCPUs (Intel Xeon).", "Our DFT code, HSE06 single point (32 atoms, 12 k-points): 4.2 min on 32 vCPUs (Intel Xeon).", "Our DFT code, r²SCAN DFPT permittivity and Born charges with their ground state (32 atoms, 12 k-points): 32 min on 16 vCPUs (AMD EPYC).", "Our DFT code, r²SCAN DFPT Γ-point phonons with their ground state (32 atoms, 12 k-points): 2.6 min on 16 vCPUs (AMD EPYC).", "pydefect, finite-size charge corrections, 19 runs: 2 to 3 s each on 4 vCPUs, summing to 48 s.", "Its runs, timed or not, include those on the perfect crystal, and the semilocal search for the defect's structures."]}}